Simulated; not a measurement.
{"formula": "C18H17BrN2O2", "space_group": "P2_1", "property": "electric field gradients and quadrupole couplings", "method": {"name": "r²SCAN+rVV10", "program": "dft", "known_error": "In our tests on 74 crystals, 83 quadrupole couplings of various elements lay typically 10% from the measured ones, and within 25% four times in five, though small ones can be far off."}, "notes": ["The gradients are for atoms at rest. Vzz is the tensor's principal value of largest size. A coupling is the size of eQVzz/h, for the isotope's tabulated quadrupole moment Q (Stone, IAEA, INDC(NDS)-0833, 2021). A site's number counts its element's sites in the structure's order.", "Our tests had no ²H, and no ¹⁴N in a molecule. Where water or a CH₃, NH₃ or NH₄ group turns, a measured coupling is an average, and can be far smaller.", "The remaining notes are on the crystal's structure and ground state.", "In a crystal of molecules, the gap in r²SCAN+rVV10 was typically 35 to 45% narrower than by G₀W₀ in our tests."], "caution": "Some of these results are doubtful; see the notes after them.", "structure": {"cell": {"a": 4.398, "b": 9.325, "c": 18.249, "beta": 94.63}, "sites": [["C", "2a", 0.0085, 0, 0.05], ["C", "2a", 0.0185, 0.5613, 0.8814], ["C", "2a", 0.1349, 0.9256, 0.5748], ["C", "2a", 0.1155, 0.5115, 0.6984], ["C", "2a", 0.1635, 0.005, 0.1861], ["C", "2a", 0.1595, 0.553, 0.0121], ["C", "2a", 0.1439, 0.2068, 0.8193], ["C", "2a", 0.1619, 0.3121, 0.7659], ["C", "2a", 0.2158, 0.6771, 0.8754], ["C", "2a", 0.2455, 0.3849, 0.5289], ["C", "2a", 0.2985, 0.0794, 0.8102], ["C", "2a", 0.3056, 0.4233, 0.6625], ["C", "2a", 0.3587, 0.6671, 0.0056], ["C", "2a", 0.3365, 0.294, 0.7043], ["C", "2a", 0.3861, 0.7291, 0.937], ["C", "2a", 0.4414, 0.4575, 0.592], ["C", "2a", 0.4655, 0.0608, 0.7487], ["C", "2a", 0.4914, 0.1647, 0.6957], ["H", "2a", -0.0719, 0.4739, 0.3742], ["H", "2a", 0.0108, 0.2218, 0.8662], ["H", "2a", 0.0766, 0.5792, 0.4987], ["H", "2a", 0.0341, 0.6178, 0.6838], ["H", "2a", 0.1341, 0.505, 0.0654], ["H", "2a", 0.1654, 0.9117, 0.0446], ["H", "2a", 0.3687, -0.0425, 0.5669], ["H", "2a", 0.1246, 0.8095, 0.5791], ["H", "2a", 0.2991, 0.0902, 0.2137], ["H", "2a", 0.2376, 0.726, 0.8221], ["H", "2a", 0.3233, 0.9224, 0.1709], ["H", "2a", 0.286, -0.0066, 0.8497], ["H", "2a", 0.3311, 0.9086, 0.4077], ["H", "2a", 0.3788, 0.6464, 0.3514], ["H", "2a", 0.4248, 0.1388, 0.4539], ["H", "2a", 0.4942, 0.7071, 0.0535], ["H", "2a", 0.4566, 0.3173, 0.0682], ["O", "2a", 0.2536, 0.2525, 0.5218], ["O", "2a", 0.4526, 0.6081, 0.5855], ["N", "2a", 0.0275, 0.4447, 0.7604], ["N", "2a", 0.07, 0.4729, 0.4864], ["Br", "2a", 0.3475, 0.3789, 0.2639]], "relaxed_in": "r²SCAN+rVV10", "starting_structure": "a measured one from the Crystallography Open Database"}, "values": {"sites": {"C1": {"Vzz_1e21_V_per_m2": 2.93, "asymmetry": 0.12}, "C2": {"Vzz_1e21_V_per_m2": 2.6, "asymmetry": 0.5}, "C3": {"Vzz_1e21_V_per_m2": 3.37, "asymmetry": 0.24}, "C4": {"Vzz_1e21_V_per_m2": -2.49, "asymmetry": 0.16}, "C5": {"Vzz_1e21_V_per_m2": 3.15, "asymmetry": 0.37}, "C6": {"Vzz_1e21_V_per_m2": 2.85, "asymmetry": 0.22}, "C7": {"Vzz_1e21_V_per_m2": 2.12, "asymmetry": 0.16}, "C8": {"Vzz_1e21_V_per_m2": -2.32, "asymmetry": 0.11}, "C9": {"Vzz_1e21_V_per_m2": 2.92, "asymmetry": 0.12}, "C10": {"Vzz_1e21_V_per_m2": 3.71, "asymmetry": 0.45}, "C11": {"Vzz_1e21_V_per_m2": 1.98, "asymmetry": 0.31}, "C12": {"Vzz_1e21_V_per_m2": 0.71, "asymmetry": 0.83}, "C13": {"Vzz_1e21_V_per_m2": 2.94, "asymmetry": 0.13}, "C14": {"Vzz_1e21_V_per_m2": 1.83, "asymmetry": 0.2}, "C15": {"Vzz_1e21_V_per_m2": 3.0, "asymmetry": 0.12}, "C16": {"Vzz_1e21_V_per_m2": 3.09, "asymmetry": 0.31}, "C17": {"Vzz_1e21_V_per_m2": 3.41, "asymmetry": 0.87}, "C18": {"Vzz_1e21_V_per_m2": 2.15, "asymmetry": 0.14}, "H1": {"Vzz_1e21_V_per_m2": 2.76, "asymmetry": 0.08, "isotope": "2H", "quadrupole_coupling_size_MHz": 0.191, "highest_NQR_line_MHz": 0.147}, "H2": {"Vzz_1e21_V_per_m2": 2.89, "asymmetry": 0.08, "isotope": "2H", "quadrupole_coupling_size_MHz": 0.2, "highest_NQR_line_MHz": 0.154}, "H3": {"Vzz_1e21_V_per_m2": 3.37, "asymmetry": 0.14, "isotope": "2H", "quadrupole_coupling_size_MHz": 0.233, "highest_NQR_line_MHz": 0.183}, "H4": {"Vzz_1e21_V_per_m2": 2.94, "asymmetry": 0.1, "isotope": "2H", "quadrupole_coupling_size_MHz": 0.203, "highest_NQR_line_MHz": 0.157}, "H5": {"Vzz_1e21_V_per_m2": 2.86, "asymmetry": 0.04, "isotope": "2H", "quadrupole_coupling_size_MHz": 0.198, "highest_NQR_line_MHz": 0.151}, "H6": {"Vzz_1e21_V_per_m2": 2.87, "asymmetry": 0.07, "isotope": "2H", "quadrupole_coupling_size_MHz": 0.198, "highest_NQR_line_MHz": 0.152}, "H7": {"Vzz_1e21_V_per_m2": 2.77, "asymmetry": 0.08, "isotope": "2H", "quadrupole_coupling_size_MHz": 0.192, "highest_NQR_line_MHz": 0.147}, "H8": {"Vzz_1e21_V_per_m2": 2.75, "asymmetry": 0.06, "isotope": "2H", "quadrupole_coupling_size_MHz": 0.19, "highest_NQR_line_MHz": 0.145}, "H9": {"Vzz_1e21_V_per_m2": 2.7, "asymmetry": 0.06, "isotope": "2H", "quadrupole_coupling_size_MHz": 0.186, "highest_NQR_line_MHz": 0.143}, "H10": {"Vzz_1e21_V_per_m2": 2.82, "asymmetry": 0.07, "isotope": "2H", "quadrupole_coupling_size_MHz": 0.195, "highest_NQR_line_MHz": 0.149}, "H11": {"Vzz_1e21_V_per_m2": 2.66, "asymmetry": 0.05, "isotope": "2H", "quadrupole_coupling_size_MHz": 0.184, "highest_NQR_line_MHz": 0.14}, "H12": {"Vzz_1e21_V_per_m2": 2.92, "asymmetry": 0.08, "isotope": "2H", "quadrupole_coupling_size_MHz": 0.202, "highest_NQR_line_MHz": 0.155}, "H13": {"Vzz_1e21_V_per_m2": 2.57, "asymmetry": 0.06, "isotope": "2H", "quadrupole_coupling_size_MHz": 0.177, "highest_NQR_line_MHz": 0.135}, "H14": {"Vzz_1e21_V_per_m2": 2.9, "asymmetry": 0.07, "isotope": "2H", "quadrupole_coupling_size_MHz": 0.2, "highest_NQR_line_MHz": 0.154}, "H15": {"Vzz_1e21_V_per_m2": 3.61, "asymmetry": 0.14, "isotope": "2H", "quadrupole_coupling_size_MHz": 0.25, "highest_NQR_line_MHz": 0.196}, "H16": {"Vzz_1e21_V_per_m2": 2.86, "asymmetry": 0.05, "isotope": "2H", "quadrupole_coupling_size_MHz": 0.197, "highest_NQR_line_MHz": 0.15}, "H17": {"Vzz_1e21_V_per_m2": 2.9, "asymmetry": 0.06, "isotope": "2H", "quadrupole_coupling_size_MHz": 0.2, "highest_NQR_line_MHz": 0.153}, "O1": {"Vzz_1e21_V_per_m2": -13.7, "asymmetry": 0.54, "isotope": "17O", "quadrupole_coupling_size_MHz": 8.49, "highest_NQR_line_MHz": 2.42}, "O2": {"Vzz_1e21_V_per_m2": 16.6, "asymmetry": 0.95, "isotope": "17O", "quadrupole_coupling_size_MHz": 10.3, "highest_NQR_line_MHz": 2.75}, "N1": {"Vzz_1e21_V_per_m2": -7.14, "asymmetry": 0.1, "isotope": "14N", "quadrupole_coupling_size_MHz": 3.53, "highest_NQR_line_MHz": 2.73}, "N2": {"Vzz_1e21_V_per_m2": -6.69, "asymmetry": 0.35, "isotope": "14N", "quadrupole_coupling_size_MHz": 3.31, "highest_NQR_line_MHz": 2.77}, "Br": {"Vzz_1e21_V_per_m2": 72.3, "asymmetry": 0.05, "Vzz_axis": "towards a neighbouring C", "isotope": "79Br", "quadrupole_coupling_size_MHz": 540, "highest_NQR_line_MHz": 270}}}, "ground_state": {"method": "r²SCAN+rVV10", "program": "dft", "energy_above_hull_meV_per_atom": 209, "magnetic_order": "none"}, "notes_on_the_results": {"notes": ["Among the atoms of Br, Vzz lies along 2 different directions.", "By Löwdin's projections, Br's p orbital along the axis of Vzz holds 1.22 electrons, and the two across it 1.94 each on average. These counts move charge from anions to cations, so they compare only between sites with like neighbours, and to about 0.03 electron. In our tests such counts followed large changes of a gradient, but not always those of about 10%.", "Where the asymmetry is near 1, Vzz's sign and axis say little.", "The remaining notes are on the crystal's structure and ground state.", "Its volume ends 6% smaller than in the measured structure from which it began. The calculation leaves out thermal and zero-point expansion."]}, "run_times": {"this_property": ["r²SCAN+rVV10 single point with electric field gradients (80 atoms, 48 k-points): 52 s on 16 vCPUs (Intel Xeon).", "r²SCAN+rVV10 single point (80 atoms, 48 k-points): 75 s on 16 vCPUs (Intel Xeon).", "Together these used 34 vCPU-minutes."]}}